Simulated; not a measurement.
{"formula": "Hf2RuGa3", "space_group": "P6_3/mmc", "property": "Mössbauer parameters", "of": {"nucleus": "99Ru"}, "method": {"name": "r²SCAN", "program": "dft", "known_error": "In our tests its isomer shifts missed 11 measured ones by 0.06 mm/s on average, of a range of 1.9."}, "notes": ["The parameters are for atoms at rest. Velocities are for the γ ray of 89.4 keV. The coupling is eQVzz, for the excited level's tabulated quadrupole moment Q of +231 mb (Stone, IAEA, INDC(NDS)-0833, 2021).", "The hyperfine field rests on the calculated magnetic order, leaves out its orbital and dipolar parts, which can be as large, and isn't given as a value. In our tests on two oxides, with parallel spins, it was 0.9 and 2.9 times the measured one.", "The isomer shift is against Ru metal, from the density at the nucleus by a straight line that is fitted to the measured shifts of 11 sites. Four of those are complex ions, which we calculated in salts of our own choice. We haven't compared this nucleus's calculated couplings with measured ones.", "Spin–orbit coupling is left out, which can move the gradients at and beside Hf. In our tests it moved some heavy elements' by next to nothing, and Bi's in Bi₂Se₃ by over half.", "The gradients are those of the magnetic state, whose order, uneven filling of the orbitals or slight distortion can give a site a gradient or an asymmetry that the structure's symmetry forbids."], "caution": "The crystal's structure or ground state is in some doubt; see the notes after the results.", "structure": {"cell": {"a": 5.194, "c": 8.38}, "sites": [["Hf", "4f", "1/3", "2/3", 0.0566], ["Ru", "2a", 0, 0, 0], ["Ga", "6h", 0.8312, 0.6624, 0.25]], "relaxed_in": "r²SCAN", "starting_structure": "a guess, made by putting other elements into another crystal's structure, and relaxing or resizing it with learned potentials"}, "values": {"sites": {"Ru": {"isomer_shift_mm_per_s": -0.29, "quadrupole_coupling_mm_per_s": 0.36, "Vzz_1e21_V_per_m2": 4.68, "asymmetry": 0, "Vzz_axis": "along c", "contact_hyperfine_field_T": null}}}, "ground_state": {"method": "r²SCAN", "program": "dft", "energy_above_hull_meV_per_atom": 25, "magnetic_order": "ferromagnetic", "kind_of_order_is_decided_in_this_method": false}, "notes_on_the_results": {"notes": ["At Ru the calculation gives a contact hyperfine field of −6.3 T, counted as positive along the crystal's net spin moment.", "By Löwdin's projections, Ru's d orbitals hold 7.39 electrons, and dxy + dx²−y² − (dxz + dyz)/2 − dz² is 0.00, with z along the axis of Vzz. These counts move charge from anions to cations, so they compare only between sites with like neighbours, and to about 0.03 electron. A positive imbalance makes Vzz more positive, but uneven p orbitals, which aren't counted, often outweigh it.", "The remaining notes are on the crystal's structure and ground state.", "The magnetic order is undecided, since the lowest states are too close to rank with confidence. DFT often gives a metal weak moments that the real one lacks, so this one's may not be real."]}, "run_times": {"this_property": ["r²SCAN single point with electric field gradients, 2 runs (12 atoms, spin-polarised): 30 s (600 k-points) and 47 s (1,152 k-points) on 16 vCPUs (AMD EPYC).", "r²SCAN single point (12 atoms, 600 k-points, spin-polarised): 36 s on 16 vCPUs (AMD EPYC).", "Together these used 30 vCPU-minutes."]}}